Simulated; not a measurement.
{"formula": "Cs3Rb4NaBr8", "space_group": "R-3m", "property": "effective masses", "method": {"name": "r²SCAN+rVV10 without spin–orbit coupling or phonons, as the bare bands' conductivity masses, averaged over each edge's carriers at 300 K", "program": "The DFT code and BoltzTraP2 26.3.1", "known_error": "We have no test on bands as narrow as its holes', whose masses depend strongly on the functional, and whose real carriers often hop as small polarons, while in our tests the electrons' masses of 12 semiconductors were 8% off HSE06's."}, "notes": ["A carrier's mass is the harmonic mean over directions.", "The distance to the next band is the least at one k-point, among the states within 0.1 eV of the edge.", "The calculated cell is nearly 4 copies of a smaller one. That folds the bands, so the next band can be the same one, brought from another wavevector.", "The remaining notes are on the crystal's structure and ground state.", "The gap of a halide in r²SCAN+rVV10 is typically 25 to 35% too narrow, by our tests."], "values": {"electron_mass_mₑ": 0.4, "electron_density_of_states_mass_mₑ": 0.39, "effective_density_of_conduction_states_at_300_K_per_cm3": 6.1e+18, "distance_to_the_next_conduction_band_eV": 0.83, "hole_mass_mₑ": 3.8, "hole_masses_by_direction_mₑ": {"in the ab plane": 3.7, "along c": 3.8}, "hole_density_of_states_mass_mₑ": 8.7, "effective_density_of_valence_states_at_300_K_per_cm3": 6.4e+20, "distance_to_the_next_valence_band_eV": 0.0}, "structure": {"cell": {"a": 9.777, "c": 23.901}, "sites": [["Cs", "9d", 0.5, 0, 0.5], ["Rb", "3a", 0, 0, 0], ["Rb", "9e", 0.5, 0, 0], ["Na", "3b", 0, 0, 0.5], ["Br", "6c", 0, 0, 0.2558], ["Br", "18h", 0.1547, 0.8453, 0.5825]], "relaxed_in": "r²SCAN+rVV10", "starting_structure": "a calculated one from the Alexandria database"}, "ground_state": {"method": "r²SCAN+rVV10", "program": "dft", "energy_above_hull_meV_per_atom": 53, "magnetic_order": "none"}, "notes_on_the_results": {"notes": ["Three bands meet at the valence top, to within 5 meV.", "The remaining notes are on the crystal's structure and ground state.", "The crystal's relaxation began in space group C2/m with 16 atoms in the primitive cell, and ended within 0.03 Å of the higher symmetry of space group R-3m."]}, "run_times": {"this_property": ["r²SCAN+rVV10 single point with band energies, 6 runs (16 atoms, 16 k-points): from 13 s (bands at 23 k-points) to 57 s (bands at 320 k-points) on 16 vCPUs (Intel Xeon), summing to 3.5 min.", "BoltzTraP2, band interpolation and Boltzmann transport (16 atoms, 18 bands, 494 irreducible k-points): 13 s on 4 vCPUs (AMD EPYC).", "Together these used 58 vCPU-minutes."]}}